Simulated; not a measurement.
{"subject": "Diffusion of one Y adatom on Pt(111)", "series": ["Adatoms on Pt(111), in which the adatom changes", "Y adatoms on metals' close-packed faces, in which the substrate's metal changes"], "substrate": "The cell has Pt₆₄ and one adatom, in 11.10 × 11.10 Å at 60°, and is 22.3 Å high. It was cut from the fcc crystal (a = 3.926 Å in r²SCAN+rVV10), with close-packed rows along x, and its lowest 32 atoms are held. The clean slab was relaxed in each semilocal method, also from one random shake, which found nothing lower by over 0.02 eV. No other reconstruction was tried, whatever the real face does.", "method": {"r²SCAN+rVV10": "Plane-wave PAW in the DFT code, with a cutoff of 570 eV (the middle of a smooth one), 3 × 3 k-points centred on Γ, Gaussian smearing of 0.15 eV extrapolated to zero, and a dipole correction. Sites and saddles were run without spin, unless a test of each found a lower magnetic state. Each site and saddle is converged to 0.03 eV/Å on DFT's own forces, and each saddle's DFT curvature along its path is negative or nearly zero, unless a doubt says otherwise. Forces had an SCF tolerance of 1e-6 eV an atom, which is looser than the default. Each energy had the default, and the program's search for lower electronic states.", "PBEsol": "Converged in the same way at its own lattice constant (-0.2%), with a cutoff of 420 eV. Its points began at r²SCAN+rVV10's, and it had no search of its own for other sites or paths.", "RPBE": "Converged in the same way at its own lattice constant (+1.7%), with a cutoff of 420 eV. Its points began at r²SCAN+rVV10's, and it had no search of its own for other sites or paths.", "search": "The learned potential PET-MAD-S v1.6.0, corrected to this case's 11 r²SCAN+rVV10 points, proposed the structures. From 6 unlike places it found 2 sites and traced 2 paths between sites, and 4 exchanges with one surface atom, of which DFT followed the lowest if it came within about 0.6 eV of the hops. Every energy here is DFT's, but which sites a saddle joins, and the stability of each point in other directions, rest on that corrected potential. An exchange that DFT didn't follow can still end far below the adatom's lowest site.", "left_out": "The energies have no zero-point or thermal part, and no spin–orbit coupling. The cell is neutral, and the surface has no defects but those named."}, "known_errors": ["Against 87 measured barriers on flat faces, mostly of metals, r²SCAN+rVV10's median error is 26% (0.08 eV), more often too high than too low, which misses our mark of 20%. Between cases that share an adatom or a substrate and differ by over 0.1 eV, it has the right order in 169 of 186 pairs, with a mean error of 47% of the mean difference. The measurements have errors too, and those of different laboratories sometimes differ severalfold. On the 67 that all three have, the median errors are 25% in r²SCAN+rVV10, 26% in PBEsol and 19% in RPBE.", "Against 26 measured adsorption energies of metal atoms, nearly all on metals, r²SCAN+rVV10's median error is 26% (0.53 eV; always guessing the measured median gives 15%), and it binds too strongly in 21. That misses our mark of 10%.", "A harder search from other starts, begun on another potential, was made for 24 random cases of this sort. It changed none of 31 barriers by over 0.03 eV, and 2 more had a value in only one of the searches. Rearranged structures are only met by chance, and it met one over 0.1 eV below the usual search's lowest in 1 of those cases. In one its lowest site was 1.6 eV (20%) higher.", "In 15 random cases on flat metals, two more layers with a finer k-mesh and more vacuum changed barriers by a mean of 0.01 eV (2% of their mean size) and at most 0.03 eV, and adsorption energies by a mean of 0.04 eV (1% or less of their mean size) and at most 0.14 eV. In 1 case the larger cell gave no barrier. In one more the two cells' lowest sites were unlike structures, 2.8 eV apart.", "In 11 random cases on flat metals, a wider cell changed barriers by a mean of 0.01 eV (3% of their mean size) and at most 0.07 eV, and adsorption energies by a mean of 0.04 eV (1% of their mean size) and at most 0.11 eV. In one more the two cells' lowest sites were unlike structures, 1.1 eV apart."], "meanings": "An adsorption energy is from the clean slab and the free atom, and is negative where the atom binds. A barrier for hopping is the highest saddle on the lowest route that was found from the adatom's lowest site to a copy of it, less that site's energy. A structure counts as rearranged, and not as a site, if an atom of the slab has left its place, or if the adatom lies over 2 Å below where it would touch the slab from above (by covalent radii).", "doubts": ["Some of these results are doubtful; see the notes after them."], "energies_eV": {"barrier for hopping, in the easiest direction": {"r²SCAN+rVV10": 0.145, "PBEsol": 0.156, "RPBE": 0.136}, "adsorption energy": {"r²SCAN+rVV10": -7.581, "PBEsol": -7.575, "RPBE": -6.56}}, "agreement_between_methods": ["The barrier for hopping spans 0.020 eV among these 3 methods, or 14% of their mean size.", "The adsorption energy spans 1.021 eV among these 3 methods, or 14% of their mean size.", "They agree on the sign of each energy that more than one of them gives."], "rates_per_second": {"about": "At 25, 100, 250 and 400 °C, for crossing one copy of that saddle from the site that its barrier counts from, by transition-state theory with no tunnelling or recrossing. Every method takes r²SCAN+rVV10's prefactors, which treat the adatom alone, on a held slab, as a quantum harmonic oscillator. The prefactors haven't been checked against measurements, and an error of 0.1 eV in a barrier changes a rate 49-fold at 25 °C and 5.6-fold at 400 °C.", "hopping, in the easiest direction": {"prefactor": "2.0e12, 2.0e12, 2.0e12, 2.0e12 (from vibrations of 2.6, 2.6 and 6.7 THz at the site, and 3.3 and 6.7 THz across the saddle)", "note": "The barrier is under 3 kT from 400 °C in r²SCAN+rVV10, PBEsol and RPBE. The motion is then no longer by separate hops, and the rate is only a scale.", "r²SCAN+rVV10": "7.1e9, 2.2e10, 8.0e10, 1.6e11", "PBEsol": "4.6e9, 1.6e10, 6.3e10, 1.4e11", "RPBE": "1.0e10, 2.9e10, 9.8e10, 1.9e11", "fastest_over_slowest": "2.2, 1.9, 1.6, 1.4"}}, "routes_in_r²SCAN+rVV10": {"barrier for hopping, in the easiest direction": "Routes of this height span the whole plane. On the corrected potential one of them has 2 moves, of 1.6 and 1.6 Å, and advances by (-2.8, 0.0) Å."}, "sites_and_saddles_in_r²SCAN+rVV10": {"lowest site": {"place": "an hcp hollow (above an atom of the second layer)", "nearest_neighbours_A": "3 Pt at 2.61", "height_over_the_clean_slab's_outermost_atom_A": 2.04, "most_displaced_atom_of_the_slab": "Pt, by 0.11 Å", "adatom's_Bader_charge_e": 1.68, "adatom's_Hirshfeld_moment_muB": 0.0, "change_in_the_work_function_eV": -1.96, "atoms_around_the_adatom_A": "Y 0.00 0.00 0.00; Pt 1.46 0.84 -1.99; Pt -1.47 0.84 -1.99; Pt 0.00 -1.70 -1.99; Pt 0.00 3.21 -2.01; Pt 2.78 -1.61 -2.01; Pt -2.78 -1.61 -2.01"}, "saddle of the hop": {"energy_over_the_lowest_site_eV": 0.145, "place": "0.2 Å from a bridge", "nearest_neighbours_A": "2 Pt at 2.55, 1 Pt at 2.91", "height_over_the_clean_slab's_outermost_atom_A": 2.06, "most_displaced_atom_of_the_slab": "Pt, by 0.17 Å", "adatom's_Bader_charge_e": 1.69, "adatom's_Hirshfeld_moment_muB": 0.0, "change_in_the_work_function_eV": -1.96, "adatom's_rough_share_of_the_motion_along_the_path": 0.89, "atoms_around_the_adatom_A": "Y 0.00 0.00 0.00; Pt 0.89 -1.24 -2.04; Pt -0.63 1.39 -2.04; Pt -1.92 -1.11 -1.89; Pt 2.19 1.26 -1.95; Pt -0.57 -3.56 -2.04; Pt -3.36 1.29 -2.04"}, "other site 1": {"energy_over_the_lowest_site_eV": 0.09, "place": "an fcc hollow (above no atom of the second layer)", "nearest_neighbours_A": "2 Pt at 2.61, 1 Pt at 2.62", "height_over_the_clean_slab's_outermost_atom_A": 2.1, "most_displaced_atom_of_the_slab": "Pt, by 0.12 Å", "adatom's_Bader_charge_e": 1.68, "adatom's_Hirshfeld_moment_muB": 0.0, "change_in_the_work_function_eV": -2.0, "atoms_around_the_adatom_A": "Y 0.00 0.00 0.00; Pt 0.00 1.67 -2.01; Pt -1.45 -0.84 -2.01; Pt 1.45 -0.84 -2.01; Pt 2.78 1.60 -2.07; Pt -2.78 1.60 -2.07; Pt 0.00 -3.21 -2.07"}}, "clean_surface": {"work_function_eV": {"r²SCAN+rVV10": 5.83, "PBEsol": 5.81, "RPBE": 5.55}, "top_layer's_d_band_centre_from_the_Fermi_level_eV": {"r²SCAN+rVV10": {"Pt": -2.36}}}, "free_atom": {"moment_muB": {"r²SCAN+rVV10": 1.0, "PBEsol": 1.0, "RPBE": 1.0}}, "notes_on_the_results": {"doubts": ["For the lowest site, saddle of the hop, other site 1 and clean slab, the program warned in r²SCAN+rVV10 that it couldn't rule out a lower magnetic state."]}, "run_times": ["r²SCAN+rVV10 relaxation of a bulk metal in the DFT code (1 atoms): 10 s on 8 vCPUs (AMD EPYC).", "r²SCAN+rVV10 relaxation of a clean slab (64 atoms): 1,161 s on 16 vCPUs (AMD EPYC).", "search for sites and paths on the learned potential PET-MAD-S v1.6.0 (65 atoms): 202 s on 8 vCPUs (AMD EPYC).", "r²SCAN+rVV10 single points that steer the search in the DFT code, 3 runs (65 atoms): 12 to 36 s each on one H100.", "search for sites and paths on the learned potential PET-MAD-S v1.6.0, corrected to the DFT points so far, 3 runs (65 atoms): 95 to 244 s each on 8 vCPUs (AMD EPYC, Intel Xeon).", "r²SCAN+rVV10 points that settle a minimum, and its search for lower states, in the DFT code, 2 runs (65 atoms): 79 to 83 s each on one H100.", "r²SCAN+rVV10 points that settle a saddle, and its search for lower states, in the DFT code (65 atoms): 80 s on one H100.", "r²SCAN+rVV10 single point of a clean slab, with the search for lower states, in the DFT code (64 atoms): 1,027 s on 16 vCPUs (AMD EPYC).", "r²SCAN+rVV10 states of a free atom in the DFT code (1 atoms): 90 s on 8 vCPUs (AMD EPYC).", "r²SCAN+rVV10 single points for the adatom's vibrations in the DFT code, 2 runs (65 atoms): 27 to 28 s each on one H100.", "PBEsol relaxation of a bulk metal in the DFT code (1 atoms): 7 s on 8 vCPUs (AMD EPYC).", "PBEsol relaxation of a clean slab, 2 runs (64 atoms): 21 to 217 s each on 16 vCPUs (AMD EPYC).", "PBEsol single point of a clean slab, with the search for lower states, in the DFT code (64 atoms): 193 s on 16 vCPUs (AMD EPYC).", "PBEsol states of a free atom in the DFT code (1 atoms): 35 s on 8 vCPUs (Intel Xeon).", "PBEsol points that settle a minimum, and its search for lower states, in the DFT code, 2 runs (65 atoms): 28 to 31 s each on one H100.", "PBEsol points that settle a saddle, and its search for lower states, in the DFT code (65 atoms): 32 s on one H100.", "RPBE relaxation of a bulk metal in the DFT code (1 atoms): 8 s on 8 vCPUs (AMD EPYC).", "RPBE relaxation of a clean slab, 2 runs (64 atoms): 15 to 217 s each on 16 vCPUs (AMD EPYC).", "RPBE single point of a clean slab, with the search for lower states, in the DFT code (64 atoms): 237 s on 16 vCPUs (AMD EPYC).", "RPBE states of a free atom in the DFT code (1 atoms): 20 s on 8 vCPUs (AMD EPYC).", "RPBE points that settle a minimum, and its search for lower states, in the DFT code, 2 runs (65 atoms): 30 to 31 s each on one H100.", "RPBE points that settle a saddle, and its search for lower states, in the DFT code (65 atoms): 39 s on one H100."]}